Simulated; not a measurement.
{"formula": "C20H38N2O8", "space_group": "P-1", "property": "band gap", "method": {"name": "HSE06, without phonons or spin–orbit coupling, but for the values that name the coupling", "program": "dft", "known_error": "In our tests on crystals of molecules or rare-gas atoms, HSE06's gap was 2 to 4.6 eV narrower than our G₀W₀'s and 3.8 narrower than one measured band gap, though 0.3 above one edge of absorption."}, "notes": ["HSE06's band edges were sought on its k-mesh, at points where the ground state's bands lie at or near their edges, and where its own levels pointed to a narrower gap. So a place that symmetry doesn't fix is usually taken from those bands, and is only rough.", "Coordinates of k are in the reciprocal axes of the conventional cell."], "structure": {"cell": {"a": 7.259, "b": 7.92, "c": 10.232, "alpha": 99.59, "beta": 105.22, "gamma": 107.6}, "sites": [["C", "2i", 0.0206, 0.1837, 0.1561], ["C", "2i", 0.0593, 0.2716, 0.309], ["C", "2i", 0.1474, 0.3531, 0.908], ["C", "2i", 0.1738, 0.2112, 0.6951], ["C", "2i", 0.2485, 0.4018, 0.0655], ["C", "2i", 0.2516, 0.5793, 0.459], ["C", "2i", 0.3176, 0.1505, 0.6333], ["C", "2i", 0.3398, 0.1528, 0.1555], ["C", "2i", 0.3944, 0.7463, 0.4372], ["C", "2i", 0.4602, 0.7829, 0.8724], ["H", "2i", -0.0101, 0.2531, 0.8746], ["H", "2i", 0.0405, 0.9656, 0.8651], ["H", "2i", 0.0288, 0.0951, 0.6692], ["H", "2i", 0.0771, 0.7893, 0.6622], ["H", "2i", 0.0915, 0.7758, 0.9127], ["H", "2i", 0.1399, 0.4763, 0.8749], ["H", "2i", 0.1375, 0.319, 0.6503], ["H", "2i", 0.1873, 0.2455, 0.3755], ["H", "2i", 0.1709, 0.6236, 0.527], ["H", "2i", 0.1909, 0.4961, 0.1175], ["H", "2i", 0.2301, 0.0568, 0.5274], ["H", "2i", 0.3084, 0.8098, 0.3691], ["H", "2i", 0.3396, 0.5052, 0.5123], ["H", "2i", 0.3551, 0.6554, 0.7927], ["H", "2i", 0.3899, 0.0753, 0.6982], ["H", "2i", 0.4129, 0.4749, 0.0946], ["H", "2i", 0.3947, 0.8888, 0.8638], ["H", "2i", 0.4828, 0.8468, 0.54], ["H", "2i", 0.4787, 0.7571, 0.9755], ["O", "2i", 0.1078, 0.4631, 0.3271], ["O", "2i", 0.2667, 0.2778, 0.843], ["O", "2i", 0.2983, 0.0233, 0.2093], ["O", "2i", 0.4699, 0.306, 0.6247], ["N", "2i", 0.2087, 0.2415, 0.122]], "relaxed_in": "r²SCAN+rVV10", "starting_structure": "a measured one from the Crystallography Open Database"}, "values": {"band_gap_eV": 6.31, "gap_type": "indirect, but nearly direct", "valence_top_at": "near k = (0.31, 0.2, 0.23)", "conduction_bottom_at": "zone-boundary point k = (0.5, 0, 0)", "least_direct_gap_eV": 6.34, "least_direct_gap_at": "near k = (0.43, 0.08, 0.11)", "band_gap_with_spin_orbit_eV": 6.31}, "ground_state": {"method": "r²SCAN+rVV10", "program": "dft", "energy_above_hull_meV_per_atom": 183, "band_gap_eV": 5.19, "magnetic_order": "none"}, "notes_on_the_results": {"notes": ["At their nearest, the two edges' k-points lie 0.25 Å⁻¹ apart.", "Spin–orbit coupling doesn't change the gap in r²SCAN on this structure, and so is taken not to change HSE06's.", "The remaining notes are on the crystal's structure and ground state.", "Its volume ends 5% smaller than in the measured structure from which it began. The calculation leaves out thermal and zero-point expansion."]}, "run_times": {"this_property": ["HSE06 single point with band energies (68 atoms, 18 k-points, bands at 8 k-points): 32 s on 32 vCPUs (Intel Xeon).", "r²SCAN single point, 2 runs (68 atoms): 7 s (24 k-points) and 14 s (100 k-points) on 16 vCPUs (AMD EPYC).", "r²SCAN single point with band energies, 3 runs (68 atoms, 24 k-points): from 12 s (bands at 15 k-points) to 25 s (bands at 107 k-points) on 16 vCPUs, summing to 50 s.", "r²SCAN+SOC single point with band energies (68 atoms, 24 k-points, with a search for the band edges over many further k-points): 24 s on 16 vCPUs (AMD EPYC).", "Together these used 42 vCPU-minutes.", "Of these, the runs added for a study of the band edges with spin–orbit coupling (methods run: r²SCAN, r²SCAN+SOC) used 25 vCPU-minutes.", "A calculation may also rest on runs that weren't added for it."]}}